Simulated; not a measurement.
{"formula": "PaHSeCl", "space_group": "R3m", "property": "electric field gradients and quadrupole couplings", "method": {"name": "r²SCAN+rVV10", "program": "dft", "known_error": "In our tests on 74 crystals, none a known magnet or with a U, 83 quadrupole couplings lay typically 10% from the measured ones, but small ones can be far off, and in four salts with nearly degenerate d orbitals Fe's Mössbauer splittings were mostly 1.6 to 3 times too large."}, "notes": ["The gradients are for atoms at rest. Vzz is the tensor's principal value of largest size. A coupling is the size of eQVzz/h, for the isotope's tabulated quadrupole moment Q (Stone, IAEA, INDC(NDS)-0833, 2021).", "Spin–orbit coupling is left out, which can move the gradients at and beside Pa. In our tests it moved some heavy elements' by next to nothing, and Bi's in Bi₂Se₃ by over half.", "The gradients are those of the magnetic state, whose order, uneven filling of the orbitals or slight distortion can give a site a gradient or an asymmetry that the structure's symmetry forbids. Where it makes a site's atoms differ, the largest is given. An NQR line leaves out the hyperfine field of that order, which would split it.", "Our tests had no ²H.", "The remaining notes are on the crystal's structure and ground state.", "Few compounds of Pa have been made, so a missing competing phase is likelier than usual.", "A partly filled 5f shell has several states in r²SCAN, and a calculation can end in one that is up to 0.1 eV per atom above the lowest, with another gap and another ranking of the magnetic orders.", "r²SCAN puts the filled 5f levels of protactinium too high and the empty ones too low, which can close a gap, and then makes its magnetic order unreliable.", "r²SCAN+rVV10 can give a metal moments that are too large, or that the real one lacks, and can choose the wrong order."], "caution": "Some of these results are doubtful; see the notes after them.", "values": {"sites": {"Pa": {"Vzz_1e21_V_per_m2": null}, "H": {"Vzz_1e21_V_per_m2": -0.5, "asymmetry": 0.0, "isotope": "2H", "quadrupole_coupling_size_MHz": 0.035, "highest_NQR_line_MHz": 0.026}, "Se": {"Vzz_1e21_V_per_m2": 2.01, "asymmetry": 0.0}, "Cl": {"Vzz_1e21_V_per_m2": -0.51, "asymmetry": 0.0, "Vzz_axis": "along c", "isotope": "35Cl", "quadrupole_coupling_size_MHz": 1.0, "highest_NQR_line_MHz": 0.501}}}, "structure": {"cell": {"a": 3.89, "c": 19.653}, "sites": [["Pa", "3a", 0, 0, 0], ["H", "3a", 0, 0, 0.3282], ["Se", "3a", 0, 0, 0.7559], ["Cl", "3a", 0, 0, 0.5746]], "relaxed_in": "r²SCAN+rVV10", "starting_structure": "a calculated one from the Alexandria database"}, "ground_state": {"method": "r²SCAN+rVV10", "program": "dft", "energy_above_hull_meV_per_atom": 26, "magnetic_order": "ferromagnetic", "kind_of_order_is_decided_in_this_method": false}, "notes_on_the_results": {"notes": ["In 10²¹ V/m², Vzz comes out as +45.5 (asymmetry 0.00) at Pa. That isn't given as a value, since the f shell may be partly filled, and this calculation can't be relied on for which of its orbitals are filled.", "By Löwdin's projections, Cl's p orbital along the axis of Vzz holds 1.75 electrons, and the two across it 1.75 each on average. These counts move charge from anions to cations, so they compare only between sites with like neighbours, and to about 0.03 electron. In our tests an imbalance of under 0.2 electron followed the gradient poorly.", "At H and Se, a coarser mesh of k-points may change the gradient by up to a quarter, or by 0.04 × 10²¹ V/m² where it is small.", "The remaining notes are on the crystal's structure and ground state.", "The ground state's moments on protactinium are the spins alone, without the orbital moments that spin–orbit coupling brings. The real moments on protactinium, and their order, may be quite different, or they may vanish.", "The magnetic order is undecided, since the lowest states are too close to rank with confidence.", "Spin–orbit coupling takes the ground state's density of states at the Fermi level from 0.43 to 0.31 per eV per atom."]}, "run_times": {"this_property": ["r²SCAN+rVV10 single point with electric field gradients, 2 runs (4 atoms, spin-polarised): 1.9 min (5,324 k-points) and 3.0 min (13,500 k-points) on 16 vCPUs.", "r²SCAN+rVV10 single point (4 atoms, 3,136 k-points, spin-polarised): 65 s on 16 vCPUs (Intel Xeon).", "Together these used 97 vCPU-minutes."]}}